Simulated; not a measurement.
{"material": "amorphous SiO₂/largely crystalline HfO₂ with an oxide layer of W, at 3.6×10¹⁴ cations/cm²", "family": "thinner and thicker dipole layers between amorphous silica and largely crystalline hafnia", "design": {"dopant": "W", "codopant": null, "share": 50, "cations": 4}, "added_cations_1e14_per_cm2": {"W": 3.63}, "method": "Learned potentials made this structure. NEP89 quenched the two films, and PET-MAD relaxed them, and then, with every mass set to 25 u, melted the middle of the stack at 5000 K, held it at 3200 K for 4.5 ps, cooled it to 1400 K in 9 ps and then to 100 K, and relaxed it. r²SCAN at 500 eV (PAW, Γ point, dipole correction) then relaxed it for up to 12 steps, towards 0.12 eV/Å. Atoms tagged 0 stayed where the potentials put them, and those tagged 2 moved as one body. The undoped stacks' and crystalline oxides' values were calculated beforehand in the DFT code, with the same PAW files. A threshold shift is the vacuum step of a blank, which is the same stack with a layer of HfO₂, less this stack's. The blank's layer has as many cations as this one. What HSE06 adds to the blank is taken from a blank with eight. No cell was tested for whether bonds still join the silica to the hafnia.", "check_against_measurements": "At this dose the method failed its check. With La, Al and Y, mean shifts from the blank were 0.165 V off, where predicting no shift gives 0.166, though the three came out in the measured order. From the stack with no layer, which wasn't the check's zero, they were 0.05 V off. The measured values were interpolated or scaled from other doses, and the other elements and quantities are unchecked at this one. No measured shift was compared for W.", "limits": "There is no silicon channel, gate metal or fixed charge, and the layer was put at the interface by hand. The potentials have no explicit long-range electrostatics. PET-MAD's energies favour large dipoles more than r²SCAN's do, so it probably exaggerates differences between layers. The slab's free faces can set its gap. The melt's height is fixed by an assumed volume for each oxide, which the added thickness mostly repeats.", "note": "This is one small glass. Its step scatters from glass to glass by 0.6 to 1.2 V, depending on the layer, so only the mean of many is a prediction. A state's shares are as the DFT code divides it among the atoms, and another division would give other shares.", "zero_of_the_shifts": "The blank only adds HfO₂ to HfO₂, which should shift nothing, yet its vacuum step lies 0.21 ± 0.05 V from that of the stack with no layer, for an unknown cause. So the zero of these shifts is unsure by about that much, and those from the blank were mostly more negative than the measured ones. This layer's mean shift is negative from the blank and positive from the stack with no layer, so the calculation doesn't show which way it moves a threshold.", "threshold_shift_of_all_cells_V": {"mean": -0.189, "standard_error": 0.075, "cells": 126, "mean_from_the_stack_with_no_layer": 0.023}, "r2SCAN": {"vacuum_step_hafnia_less_silica_eV": -2.043, "slab_gap_eV": 1.64, "highest_filled_state_shares": {"Si": 0.07, "O": 0.93, "Hf": 0.0, "W": 0.0}, "lowest_empty_state_shares": {"Si": 0.01, "O": 0.38, "Hf": 0.08, "W": 0.54}, "threshold_shift_V": 0.465, "largest_force_left_eV_per_angstrom": 0.083, "dopants": {"W": {"effective_coordination_number": 4.56, "oxygen_bond_angstrom": 1.847, "share_of_its_oxygens_on_Si": 0.32, "share_of_its_oxygens_on_Hf": 0.53}}, "Si_O_Si_bridges": 43, "oxygens_on_one_Si": 9, "O_O_bonds": 0}, "structure_from_the_learned_potentials": {"cell_angstrom": [10.5, 10.5, 29.0], "elements": "Si O O O O Si O Si O O O O O O O O Si O O O O Si Si O Si Si Si Si O O O O O O O O O Si O O O Si Si O O O Si O Si Si Si Si O O Si O O O O O O O Si Si O O Si Si O Si O O O O O O O Hf O O O O O O Hf Hf Hf Hf Hf Hf Hf O O Hf Hf Hf Hf Hf Hf Hf Hf Hf Hf O O O O O Hf O O O Hf O O Hf O O O O O O O O O O O O O Hf O O Hf O O O O O Hf O O O O O O O O W O O O O W O O O W O W O", "tags": "0000011001100101111111111000100010000001101111100111010010010100111111102211121211121211122221211111122122122111212211122212221222112222111221121111111111111111", "positions_angstrom": [[9.438, 1.567, 7.508], [3.667, 6.087, 7.668], [10.252, 8.343, 5.888], [7.912, 2.169, 7.661], [0.241, 3.894, 8.789], [1.646, 1.444, 12.685], [9.262, 0.513, 19.48], [0.986, 3.529, 7.416], [6.335, 0.138, 7.422], [7.253, 5.365, 11.272], [7.416, 10.272, 9.878], [3.45, 8.221, 9.191], [4.907, 9.695, 5.531], [1.807, 2.844, 13.454], [9.073, 8.654, 8.387], [3.296, 4.57, 14.869], [9.826, 0.184, 13.998], [6.486, 1.37, 11.827], [0.856, 0.431, 13.642], [3.114, 0.796, 12.43], [1.614, 5.351, 13.071], [6.523, 6.778, 10.874], [7.61, 1.745, 12.901], [7.812, 8.1, 13.247], [10.477, 5.259, 9.613], [6.342, 1.71, 7.778], [2.511, 9.424, 8.601], [1.383, 8.343, 6.091], [3.344, 8.502, 12.246], [2.467, 2.821, 7.538], [5.47, 8.047, 7.471], [5.261, 2.635, 6.962], [8.191, 3.201, 12.543], [9.355, 0.16, 6.727], [1.267, 4.969, 6.742], [10.402, 2.577, 6.652], [9.43, 6.233, 9.128], [3.481, 10.419, 5.942], [10.253, 1.352, 8.902], [1.78, 10.272, 9.741], [5.5, 6.577, 9.623], [2.72, 5.62, 6.421], [3.994, 10.0, 12.127], [9.94, 4.806, 11.386], [5.856, 1.774, 9.333], [5.606, 7.17, 12.179], [1.799, 4.257, 14.264], [7.583, 8.795, 6.142], [6.082, 9.27, 6.607], [6.176, 0.634, 10.427], [4.575, 7.883, 13.188], [8.517, 9.059, 9.851], [2.229, 6.995, 5.657], [0.778, 1.505, 11.309], [9.071, 9.065, 6.798], [2.196, 9.582, 5.372], [8.78, 0.607, 12.829], [1.453, 8.596, 7.697], [3.56, 4.339, 5.754], [7.686, 7.869, 10.575], [3.37, 10.364, 7.583], [1.311, 5.873, 10.434], [4.518, 7.212, 8.48], [3.714, 2.834, 6.441], [9.829, 9.762, 10.568], [6.931, 1.662, 14.376], [0.679, 5.919, 11.922], [8.437, 4.734, 12.157], [0.725, 4.406, 15.435], [0.35, 0.46, 10.124], [4.865, 10.222, 10.783], [3.457, 1.497, 5.512], [0.29, 9.817, 21.601], [3.794, 2.043, 21.809], [2.786, 6.76, 16.867], [8.985, 3.374, 20.029], [9.095, 8.509, 20.052], [7.293, 0.571, 23.19], [0.233, 4.119, 18.22], [7.289, 9.817, 21.603], [4.194, 4.4, 17.367], [2.06, 8.585, 20.018], [2.724, 5.882, 19.449], [5.541, 6.978, 23.621], [3.464, 0.065, 19.536], [3.792, 0.57, 23.189], [7.175, 4.512, 19.364], [7.501, 9.863, 19.502], [0.264, 9.479, 19.437], [2.041, 8.408, 22.086], [9.042, 3.162, 22.105], [9.04, 4.536, 23.575], [2.043, 1.721, 23.625], [7.041, 7.282, 16.835], [5.542, 8.408, 22.085], [0.072, 2.274, 19.323], [9.955, 5.405, 16.686], [5.513, 1.812, 17.889], [5.924, 0.032, 15.201], [4.138, 7.429, 19.042], [3.857, 4.099, 19.399], [7.291, 5.828, 23.2], [3.791, 5.828, 23.2], [3.69, 1.999, 18.758], [9.041, 6.977, 23.621], [5.54, 9.782, 23.552], [8.635, 6.801, 15.646], [2.039, 4.536, 23.574], [5.542, 3.16, 22.106], [3.634, 9.231, 18.171], [5.535, 8.428, 20.02], [1.845, 3.457, 20.004], [0.291, 5.827, 23.199], [0.48, 7.024, 15.41], [3.789, 4.568, 21.62], [0.292, 0.571, 23.189], [7.153, 3.065, 17.808], [8.635, 3.861, 15.852], [9.752, 1.968, 17.511], [0.29, 4.569, 21.619], [5.541, 4.536, 23.574], [7.292, 4.57, 21.619], [0.665, 9.219, 17.465], [0.292, 2.046, 21.81], [9.044, 9.78, 23.554], [2.04, 6.977, 23.619], [9.401, 1.189, 15.191], [3.792, 7.291, 21.804], [0.29, 7.291, 21.802], [9.042, 8.407, 22.086], [6.019, 5.453, 15.59], [5.722, 0.416, 19.253], [2.043, 3.16, 22.106], [9.042, 1.72, 23.627], [7.291, 7.291, 21.803], [7.293, 2.046, 21.811], [8.062, 5.681, 17.983], [5.098, 6.982, 17.308], [0.821, 5.414, 19.6], [5.544, 1.72, 23.628], [2.042, 9.783, 23.554], [0.252, 6.628, 18.147], [7.581, 8.699, 17.996], [3.787, 9.816, 21.601], [6.484, 8.735, 15.578], [9.776, 9.155, 14.476], [5.626, 3.172, 19.927], [1.593, 8.069, 16.381], [7.167, 0.791, 16.809], [4.221, 7.053, 14.496], [5.404, 5.615, 19.465], [8.77, 5.582, 13.473], [4.338, 5.666, 15.978], [10.455, 7.257, 12.487], [2.383, 9.064, 15.256], [5.039, 9.594, 13.426], [9.191, 7.422, 13.936], [1.463, 0.701, 19.46], [8.422, 2.188, 16.4], [4.657, 0.97, 16.3]]}, "structure_after_r2SCAN": {"cell_angstrom": [10.5, 10.5, 29.0], "elements": "Si O O O O Si O Si O O O O O O O O Si O O O O Si Si O Si Si Si Si O O O O O O O O O Si O O O Si Si O O O Si O Si Si Si Si O O Si O O O O O O O Si Si O O Si Si O Si O O O O O O O Hf O O O O O O Hf Hf Hf Hf Hf Hf Hf O O Hf Hf Hf Hf Hf Hf Hf Hf Hf Hf O O O O O Hf O O O Hf O O Hf O O O O O O O O O O O O O Hf O O Hf O O O O O Hf O O O O O O O O W O O O O W O O O W O W O", "tags": "0000011001100101111111111000100010000001101111100111010010010100111111102211121211121211122221211111122122122111212211122212221222112222111221121111111111111111", "positions_angstrom": [[9.438, 1.567, 7.508], [3.667, 6.087, 7.668], [10.252, 8.343, 5.888], [7.912, 2.169, 7.661], [0.241, 3.894, 8.789], [1.685, 1.348, 12.625], [9.203, 0.319, 19.362], [0.986, 3.529, 7.416], [6.335, 0.138, 7.422], [7.331, 5.361, 11.247], [7.481, 10.318, 9.89], [3.45, 8.221, 9.191], [4.907, 9.695, 5.531], [1.818, 2.716, 13.44], [9.073, 8.654, 8.387], [3.364, 4.414, 14.74], [9.882, 0.13, 13.96], [6.493, 1.332, 11.876], [0.901, 0.272, 13.516], [3.157, 0.719, 12.359], [1.707, 5.231, 12.963], [6.559, 6.756, 10.847], [7.683, 1.733, 12.875], [7.939, 7.999, 13.173], [10.496, 5.274, 9.588], [6.342, 1.71, 7.778], [2.511, 9.424, 8.601], [1.383, 8.343, 6.091], [3.381, 8.42, 12.194], [2.467, 2.821, 7.538], [5.47, 8.047, 7.471], [5.261, 2.635, 6.962], [8.272, 3.167, 12.459], [9.355, 0.16, 6.727], [1.267, 4.969, 6.742], [10.402, 2.577, 6.652], [9.43, 6.233, 9.128], [3.481, 10.419, 5.942], [10.253, 1.352, 8.902], [1.794, 10.275, 9.738], [5.509, 6.565, 9.614], [2.72, 5.62, 6.421], [4.035, 9.916, 12.07], [10.011, 4.802, 11.337], [5.881, 1.775, 9.347], [5.66, 7.1, 12.171], [1.853, 4.156, 14.173], [7.583, 8.795, 6.142], [6.082, 9.27, 6.607], [6.21, 0.632, 10.435], [4.599, 7.796, 13.151], [8.537, 9.066, 9.848], [2.229, 6.995, 5.657], [0.794, 1.502, 11.279], [9.071, 9.065, 6.798], [2.196, 9.582, 5.372], [8.798, 0.544, 12.812], [1.453, 8.596, 7.697], [3.56, 4.339, 5.754], [7.675, 7.891, 10.552], [3.37, 10.364, 7.583], [1.351, 5.898, 10.366], [4.518, 7.212, 8.48], [3.714, 2.834, 6.441], [9.862, 9.74, 10.568], [7.08, 1.692, 14.407], [0.77, 5.888, 11.87], [8.517, 4.719, 12.119], [0.788, 4.36, 15.34], [0.358, 0.451, 10.108], [4.929, 10.17, 10.749], [3.457, 1.497, 5.512], [0.15, 9.6, 21.465], [3.655, 1.826, 21.673], [2.812, 6.553, 16.787], [8.879, 3.163, 19.885], [8.956, 8.328, 19.93], [7.153, 0.354, 23.054], [0.166, 3.979, 18.092], [7.149, 9.6, 21.466], [4.171, 4.19, 17.248], [1.958, 8.353, 19.883], [2.593, 5.609, 19.328], [5.401, 6.761, 23.484], [3.385, -0.254, 19.33], [3.653, 0.352, 23.052], [7.072, 4.312, 19.215], [7.452, 9.758, 19.368], [0.169, 9.219, 19.287], [1.902, 8.191, 21.949], [8.902, 2.944, 21.969], [8.9, 4.318, 23.438], [1.903, 1.504, 23.489], [7.05, 7.129, 16.742], [5.402, 8.191, 21.949], [0.0, 2.047, 19.2], [10.031, 5.333, 16.591], [5.416, 1.632, 17.735], [6.027, -0.104, 15.103], [4.003, 7.093, 18.88], [3.724, 3.834, 19.251], [7.151, 5.61, 23.064], [3.651, 5.611, 23.063], [3.578, 1.727, 18.586], [8.901, 6.76, 23.484], [5.4, 9.565, 23.416], [8.704, 6.722, 15.615], [1.9, 4.318, 23.438], [5.403, 2.943, 21.97], [3.315, 8.916, 17.87], [5.216, 8.278, 19.867], [1.729, 3.204, 19.88], [0.151, 5.61, 23.062], [0.592, 7.016, 15.45], [3.65, 4.351, 21.484], [0.152, 0.354, 23.052], [7.015, 2.95, 17.615], [8.681, 3.818, 15.837], [9.593, 1.836, 17.442], [0.151, 4.352, 21.483], [5.401, 4.319, 23.438], [7.152, 4.352, 21.483], [0.604, 9.133, 17.32], [0.152, 1.829, 21.674], [8.904, 9.563, 23.417], [1.9, 6.76, 23.482], [9.541, 1.209, 15.108], [3.652, 7.074, 21.667], [0.151, 7.074, 21.666], [8.902, 8.19, 21.949], [6.033, 5.296, 15.495], [5.601, 0.179, 19.056], [1.904, 2.943, 21.969], [8.903, 1.503, 23.491], [7.151, 7.074, 21.666], [7.154, 1.828, 21.675], [7.958, 5.573, 17.966], [5.121, 6.804, 17.216], [0.687, 5.216, 19.52], [5.405, 1.503, 23.491], [1.903, 9.565, 23.418], [0.145, 6.528, 18.179], [7.503, 8.575, 17.895], [3.647, 9.599, 21.464], [6.467, 8.581, 15.473], [9.779, 9.122, 14.497], [5.508, 2.94, 19.779], [1.775, 8.087, 16.371], [7.171, 0.647, 16.735], [4.226, 6.942, 14.44], [5.244, 5.392, 19.366], [8.9, 5.511, 13.458], [4.349, 5.511, 15.889], [10.586, 7.218, 12.505], [2.447, 9.045, 15.148], [5.079, 9.502, 13.363], [9.308, 7.367, 13.926], [1.389, 0.443, 19.342], [8.358, 2.117, 16.233], [4.655, 0.741, 16.127]]}, "run_times": ["melt and quench of 2 cells with the learned potential PET-MAD, 64 runs (160 atoms): 2,167 to 4,503 s each on 4 vCPUs (AMD EPYC, Intel Xeon).", "r²SCAN relaxation, 128 runs (160 atoms): 120 to 863 s each on 16 vCPUs (AMD EPYC, Intel Xeon).", "HSE06 single point, 4 runs (160 atoms): 440 to 1,287 s each on 16 vCPUs (AMD EPYC, Intel Xeon)."]}